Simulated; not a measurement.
{"material": "amorphous Ta₅₁Ti₂₈Al₁₆Nb₅ oxide", "family": "optical oxide films and glasses", "design": {"base": "Ta", "second": "Al", "second_percent": 16, "third": "Ti", "third_percent": 28, "fourth": "Nb", "fourth_percent": 5}, "nominal_atomic_percent": {"Al": 5.0, "Nb": 1.56, "O": 68.75, "Ta": 15.94, "Ti": 8.75}, "method": "One cell of this glass, which learned potentials quenched from the melt and DFT then relaxed. One cell's values scatter about the glass's. Springs kept the hot anions from pairing. So fast a quench leaves more disorder than a real glass has, and the composition may really crystallise or unmix. VASP then calculated the cells in r²SCAN+rVV10 at one k-point, without spin. A cell counts as relaxed if no force is over 0.15 eV/Å. A learned potential proposes how the ions follow a strain or a field, and directions in which it slides are pinned. That can leave one cell's modulus a fifth too high. The moduli are Voigt's averages, an upper bound. Neighbours are counted within 1.32 times the cation's usual distance to its three nearest anions, and their means are over the cations. The mean bond length averages each kind of bond's median. The formation energy is from the elements' crystals and molecules, whose runs had their own cutoff and k-meshes, with no correction. The electrons' responses are plain r²SCAN's. The spectrum is of independent electrons on a finer mesh, with the empty bands raised by HSE06's shift. Tauc's line is fitted where α is 30,000 to 200,000 per cm, and no gap is given where it ends well below the cells' lowest transitions. The index is at 633 nm, from ε∞ in a finite field, with that spectrum's dispersion.", "check_against_measurements": {"summary": "Against measurements on dense films and bulk glasses of oxides and oxynitrides, this method's mean error, and its root-mean-square error in a change, were: density 1% low and 5% (45 cases); Young's modulus 18% low and 21% (29 cases); index 1% high and 3% (34 cases); dielectric constant κ 3% low and 37% (76 cases); Tauc gap 13% low and 23% (31 cases, and 1 with no value). Over amorphous materials of all sorts, they were 1% high and 2% for 50 bond lengths, and 1% high and 13% for 53 coordination numbers. No formation energy or thermal conductivity was compared.", "properties": {"density": {"bar": "met", "least_change_taken_as_resolved": "12%"}, "Young's modulus": {"bar": "missed, with an error in a change of 21% (23% among films), against a bar of 11% and 64% for predicting no change", "least_change_taken_as_resolved": "26%"}, "refractive index": {"bar": "missed, with an error in a change of 4.1% among films, against a bar of 3.5% and 19% for predicting no change", "least_change_taken_as_resolved": "7%"}, "dielectric constant κ": {"bar": "missed, with an error in a change of 37% (45% among films), against a bar of 15% and 90% for predicting no change", "least_change_taken_as_resolved": "57%"}, "Tauc gap": {"bar": "missed, with an error in a change of 23%, against a bar of 9% and 39% for predicting no change", "least_change_taken_as_resolved": "26%"}, "mean bond length": {"bar": "missed, with an error in a change of 2.7% among films, against a bar of 2% and 22% for predicting no change", "least_change_taken_as_resolved": "4%"}, "mean coordination number": {"bar": "missed, with an error in a change of 13% (15% among films), against a bar of 10% and 69% for predicting no change", "least_change_taken_as_resolved": "17%"}}}, "atoms_in_the_cell": {"Al": 5, "Nb": 2, "O": 66, "Ta": 15, "Ti": 8}, "density_g_per_cm3": 6.003, "youngs_modulus_gpa": 105.622, "mean_coordination": 5.433, "mean_bond_length_angstrom": 1.943, "formation_energy_ev_per_atom": -3.111, "static_dielectric_constant": 18.317, "refractive_index": 2.105, "tauc_gap_ev": 4.37, "bulk_modulus_gpa": 93.226, "shear_modulus_gpa": 40.278, "electronic_dielectric_constant": 4.242, "hse06_gap_between_levels_at_gamma_ev": 4.23, "failures": [], "structure_from_the_learned_potential": {"cubic_cell_side_angstrom": 10.757, "positions_angstrom": {"Al": [[4.065, 6.644, 2.168], [0.575, 2.684, 4.638], [2.983, 2.548, 10.609], [2.23, 10.241, 10.175], [8.348, 6.442, 10.715]], "Nb": [[8.675, 4.417, 5.074], [1.422, 4.553, 2.526]], "O": [[8.879, 9.261, 9.364], [2.668, 4.432, 6.945], [3.924, 0.682, 3.205], [0.353, 8.968, 1.899], [1.065, 6.257, 3.797], [8.224, 9.781, 1.348], [3.118, 9.834, 0.808], [6.522, 7.286, 5.573], [10.079, 8.569, 4.307], [9.992, 3.215, 5.581], [8.58, 3.864, 3.193], [8.912, 1.175, 3.89], [3.126, 5.103, 2.262], [1.561, 5.423, 9.577], [0.265, 2.864, 2.906], [6.765, 4.463, 4.664], [4.317, 1.878, 0.725], [2.689, 7.74, 2.455], [1.554, 1.806, 7.321], [10.113, 0.639, 1.202], [7.461, 1.65, 1.491], [5.322, 8.646, 8.676], [6.571, 0.247, 8.541], [3.657, 6.232, 5.057], [2.357, 9.685, 3.813], [1.68, 4.103, 4.593], [5.464, 5.869, 3.119], [1.329, 1.141, 4.768], [3.404, 3.492, 9.146], [2.66, 6.894, 7.504], [3.76, 2.075, 5.72], [7.301, 9.585, 4.024], [5.735, 10.543, 6.061], [0.257, 5.434, 1.401], [6.236, 1.433, 3.933], [0.497, 10.073, 9.961], [2.058, 1.208, 9.909], [8.217, 4.975, 7.092], [4.235, 6.969, 0.406], [1.525, 7.886, 5.546], [6.977, 3.186, 8.916], [0.152, 2.906, 9.19], [5.749, 3.468, 2.201], [4.92, 5.687, 8.992], [1.714, 3.467, 0.719], [7.535, 5.273, 0.969], [8.479, 9.87, 6.156], [7.244, 6.383, 9.224], [0.274, 5.579, 6.757], [9.148, 6.134, 4.853], [5.032, 8.19, 2.643], [4.171, 1.183, 8.168], [9.568, 3.301, 0.658], [0.515, 10.137, 7.3], [3.212, 9.958, 6.341], [5.646, 10.333, 1.794], [9.402, 0.845, 8.377], [9.603, 5.543, 9.57], [8.881, 7.645, 6.929], [7.59, 1.859, 6.458], [9.541, 7.588, 0.448], [6.836, 7.751, 0.482], [0.219, 7.858, 8.172], [2.914, 9.451, 8.746], [5.455, 4.768, 6.725], [7.79, 7.399, 3.153]], "Ta": [[1.869, 5.836, 5.643], [6.657, 4.834, 8.155], [5.505, 5.868, 5.076], [4.94, 10.328, 7.689], [5.622, 1.555, 2.05], [1.835, 8.717, 7.315], [7.486, 0.582, 4.988], [3.038, 0.542, 4.896], [6.894, 8.79, 2.211], [8.412, 8.112, 4.955], [1.11, 8.248, 3.446], [9.278, 2.0, 2.057], [0.124, 4.307, 10.5], [9.866, 9.416, 0.447], [5.535, 7.294, 9.919]], "Ti": [[7.713, 1.558, 8.224], [3.772, 9.585, 2.385], [3.148, 2.564, 7.41], [6.937, 4.709, 2.536], [2.991, 5.307, 8.585], [9.541, 9.38, 7.754], [0.5, 1.205, 8.712], [9.884, 6.359, 7.832]]}}, "structure_relaxed_by_dft": {"cubic_cell_side_angstrom": 10.737, "positions_angstrom": {"Al": [[4.071, 6.62, 2.167], [0.615, 2.65, 4.654], [2.976, 2.546, 10.578], [2.213, 10.232, 10.146], [8.317, 6.442, 10.711]], "Nb": [[8.671, 4.383, 5.103], [1.425, 4.54, 2.54]], "O": [[8.824, 9.246, 9.353], [2.646, 4.435, 6.947], [3.952, 0.697, 3.181], [0.361, 8.959, 1.906], [1.05, 6.24, 3.801], [8.217, 9.77, 1.334], [3.079, 9.831, 0.812], [6.491, 7.292, 5.584], [10.061, 8.545, 4.311], [10.005, 3.189, 5.584], [8.566, 3.808, 3.216], [8.919, 1.139, 3.883], [3.134, 5.081, 2.276], [1.54, 5.426, 9.566], [0.293, 2.841, 2.918], [6.764, 4.449, 4.658], [4.317, 1.866, 0.687], [2.685, 7.71, 2.455], [1.55, 1.841, 7.292], [10.119, 0.642, 1.173], [7.464, 1.653, 1.491], [5.325, 8.631, 8.621], [6.573, 0.236, 8.46], [3.648, 6.212, 5.043], [2.397, 9.674, 3.81], [1.69, 4.094, 4.595], [5.473, 5.859, 3.109], [1.406, 1.127, 4.764], [3.406, 3.496, 9.128], [2.627, 6.872, 7.483], [3.777, 2.123, 5.701], [7.268, 9.567, 4.016], [5.633, 10.588, 5.977], [0.242, 5.417, 1.421], [6.251, 1.463, 3.903], [0.485, 10.06, 9.898], [2.039, 1.219, 9.879], [8.193, 4.934, 7.096], [4.235, 6.966, 0.407], [1.518, 7.876, 5.533], [6.934, 3.14, 8.92], [0.108, 2.905, 9.169], [5.692, 3.471, 2.19], [4.908, 5.683, 8.969], [1.709, 3.459, 0.715], [7.546, 5.258, 0.999], [8.427, 9.859, 6.146], [7.224, 6.349, 9.214], [0.246, 5.581, 6.729], [9.096, 6.114, 4.864], [5.029, 8.172, 2.644], [4.147, 1.17, 8.168], [9.537, 3.307, 0.676], [0.504, 10.12, 7.25], [3.207, 9.907, 6.339], [5.638, 10.304, 1.76], [9.384, 0.812, 8.323], [9.573, 5.534, 9.568], [8.835, 7.639, 6.933], [7.583, 1.893, 6.428], [9.535, 7.576, 0.431], [6.841, 7.715, 0.486], [0.204, 7.845, 8.173], [2.91, 9.439, 8.734], [5.433, 4.726, 6.709], [7.785, 7.382, 3.154]], "Ta": [[1.862, 5.824, 5.645], [6.625, 4.791, 8.151], [5.498, 5.857, 5.068], [4.912, 10.304, 7.652], [5.614, 1.554, 2.03], [1.817, 8.704, 7.308], [7.474, 0.584, 4.975], [3.124, 0.535, 4.9], [6.891, 8.772, 2.203], [8.384, 8.094, 4.959], [1.128, 8.237, 3.46], [9.279, 1.994, 2.066], [0.117, 4.308, 10.495], [9.867, 9.406, 0.451], [5.53, 7.286, 9.886]], "Ti": [[7.704, 1.556, 8.192], [3.774, 9.567, 2.369], [3.157, 2.577, 7.384], [6.93, 4.667, 2.545], [2.978, 5.307, 8.583], [9.5, 9.391, 7.755], [0.49, 1.222, 8.675], [9.848, 6.36, 7.829]]}}, "run_times": ["melt and quench on the learned potential PET-MAD-S 1.6 (with VASP's single points, to correct its pressure), 6 runs (96 to 100 atoms): 4,175 to 8,660 s each on 4 vCPUs (AMD EPYC, Intel Xeon).", "r²SCAN+rVV10 relaxation in VASP, 6 runs (96 to 100 atoms): 263 to 3,055 s each on 16 vCPUs (AMD EPYC, Intel Xeon).", "r²SCAN response to a field in VASP, 4 runs (96 to 99 atoms): 1,265 to 3,297 s each on 16 vCPUs (AMD EPYC).", "r²SCAN+rVV10 force constants in VASP, 4 runs (96 to 99 atoms): 467 to 2,659 s each on 16 vCPUs (AMD EPYC, Intel Xeon).", "r²SCAN+rVV10 elastic constants in VASP, 6 runs (96 to 100 atoms): 1,134 to 1,541 s each on 16 vCPUs (AMD EPYC, Intel Xeon).", "HSE06 levels in VASP, 4 runs (96 to 99 atoms): 194 to 365 s each on 16 vCPUs (AMD EPYC).", "r²SCAN optical spectrum in VASP, 4 runs (96 to 99 atoms): 486 to 963 s each on 16 vCPUs (AMD EPYC, Intel Xeon).", "r²SCAN response to a field in VASP (again, by damped steps, as the Born charges had missed their sum rule) (99 atoms): 2,864 s on 16 vCPUs (AMD EPYC)."]}